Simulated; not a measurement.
{"formula": "AgZn2GaSe4", "space_group": "I-42m", "property": "point defect", "of": {"defect": "Zn on Ga's site"}, "method": {"name": "DD-RSH-CAM supercell at one k-point, with the atoms held where r²SCAN left them after a search in PBEsol, and corrected for its size", "program": "VASP 6.6.1, with our DFT code for the band gap and the permittivities, and pydefect 0.10.1 for the correction", "known_error": "This sort of defect wasn't checked systematically, but donors' levels deeper than 0.1 eV were 0.4 eV from measured ones on average, and anion vacancies' 0.2 eV."}, "notes": ["Charges from +1 to −1 were calculated, in a supercell of 48 atoms whose images lie 10.8 Å apart. There, at one mean-value k-point, away from Γ, VASP relaxed nine defect structures with PBEsol, and then, with r²SCAN, the best at each charge that the defect held. A relaxation stops, often at its first step in the second functional, once it is predicted to gain under 4 meV more in the first or 8 meV in the second, and that gain is counted. One that runs out of steps may have up to 50 meV left. The size correction (after Kumagai and Oba) uses a static permittivity of 10.0 to 10.1 by axis.", "VASP then ran DD-RSH-CAM on four of the defect's structures and on the perfect cell, with the atoms held. Those are the states that were stable in r²SCAN or might become so, and the hybrid hasn't tested any other charge. The valence-band top is the perfect cell's highest level, moved by r²SCAN's step from its k-point to the true top, and the gap of 2.4 eV is DD-RSH-CAM's by our DFT code. DD-RSH-CAM's share of exact exchange falls from 100% at short range to 14% at long range, which is the inverse of the crystal's electronic permittivity, and is half way between at 0.4 Å.", "This Zn has no valence electron left to give once the defect's charge is −1, so at +1 the further holes are on the host's atoms. Only the nearest neighbours are listed, so longer bonds may be left out.", "The remaining notes are on the crystal's structure and ground state.", "r²SCAN puts Cu's and Ag's filled d levels too high, so such a compound's gap is typically 0.6 to 1.1 eV too narrow, and can close."], "caution": "Some of these results are doubtful; see the notes after them.", "structure": {"cell": {"a": 5.823, "c": 11.212}, "sites": [["Ag", "2a", 0, 0, 0], ["Zn", "4d", 0, 0.5, 0.25], ["Ga", "2b", 0, 0, 0.5], ["Se", "8i", 0.2346, 0.2346, 0.3707]], "relaxed_in": "r²SCAN", "starting_structure": "a calculated one from the Materials Project"}, "values": {"host_band_gap_eV": 2.38, "stable_charges": [1, -1], "further_charges_may_be_stable": true, "transition_levels": [{"charges": "+1/-1", "above_valence_band_eV": 0.34, "below_conduction_band_eV": 2.04}]}, "ground_state": {"method": "r²SCAN", "program": "our DFT code", "energy_above_hull_meV_per_atom": 9, "magnetic_order": "none"}, "notes_on_the_results": {"notes": ["As the Fermi level rises through the gap, the defect's charge goes from +1 to −1. (+1/−1) lies 0.34 eV above the valence-band top and 2.04 eV below the conduction-band bottom. It takes more than one electron at once, but there the charge 0 lies 0.00 eV higher, so near that a negative U isn't shown.", "Counting from the valence-band top, the study from r²SCAN's energies, in HSE06's gap of 1.8 eV, has (0/−1) at 0.19 eV. That puts (0/−1) 1.65 eV below HSE06's conduction-band bottom. That study's energy at a charge of 0 isn't plain r²SCAN's, whose self-interaction tends to spread a carrier. The trapped hole's energy is taken from its orbital, as calculated in the same structure without that carrier.", "At a charge of −1, it has 4 Se at 2.42 Å, where Ga had 4 Se at 2.42 Å. At a charge of +1, it has 4 Se at 2.32 to 2.57 Å, where Ga had 4 Se at 2.42 Å, and lies 0.6 Å off the site, and 2 Se atoms have moved 0.7 Å off their sites, and two Se have formed a bond of 2.53 Å.", "These further numbers aren't settled. Another state at a charge of 0 isn't counted, since a carrier has a wide orbital, which in so small a cell gains too much by exchange with itself. If it is counted, then by DD-RSH-CAM's own states, at +1, 0 and −1, (+1/0) lies 0.24 eV above the valence-band top, and (0/−1) lies 0.45 eV above the valence-band top. The energy of so spread a hole depends on the cell. At its one k-point, the perfect crystal's highest filled level lies 0.15 eV below the valence-band top, and the hole gains up to 0.25 eV by exchange with itself.", "No starting structure put a second hole into the first one's distortion, so a state with two may lie lower than any here, which would deepen its level or add one.", "The remaining notes are on the crystal's structure and ground state.", "Learned potentials relaxed some other structures of this formula and put them higher, and DFT didn't calculate them, so one may still be lower."]}, "run_times": {"this_property": ["Our DFT code, r²SCAN DFPT permittivity and Born charges with their ground state (8 atoms, 147 k-points, 8×8×8 k-mesh for the density and further k-points of its own for the field's response): 54 s on 16 vCPUs (AMD EPYC).", "Our DFT code, RPA@r²SCAN dielectric matrix at one q-point with its ground state (8 atoms, 4 k-points, 793 empty bands, 150 eV screening cutoff): 17 s on 16 vCPUs (AMD EPYC).", "Our DFT code, DD-RSH-CAM single point (8 atoms, 75 k-points): 33 s on 16 vCPUs (AMD EPYC).", "Our DFT code, r²SCAN single point (8 atoms, 75 k-points): 5 s on 4 vCPUs (Intel Xeon 6975P-C).", "Our DFT code, HSE06 single point (8 atoms, 75 k-points): 35 s on 16 vCPUs (AMD EPYC).", "Our DFT code, r²SCAN single point with band energies (8 atoms, 5×5×5 k-mesh, bands at 4 k-points): 9 s on 4 vCPUs (AMD EPYC).", "Our DFT code, r²SCAN DFPT Γ-point phonons, permittivity and Born charges with their ground state (8 atoms, 147 k-points, 8×8×8 k-mesh for the density and further k-points of its own for the field's response): 74 s on 16 vCPUs (AMD EPYC).", "pydefect, finite-size charge corrections, 13 runs: 2 to 3 s each on 4 vCPUs, summing to 28 s.", "Its runs, timed or not, include those on the perfect crystal, and the semilocal search for the defect's structures."]}}